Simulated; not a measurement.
{"series": "cyclo[C(CH2CH2)CHCHCHCH]*, on the clean faces of conductors", "what_changes": "the face", "about": "These values are gathered from the members' own records, and the series may have further members that aren't given here. A pair of members is compared in the methods that have both. The methods disagree on it if two put it in opposite orders, each by more than any stated margin, and it's otherwise too close to tell if one is within that margin. Signs are counted likewise. A percentage is null where the mean size is within the margin. Agreement between methods doesn't show that they're right.", "quantities": [{"quantity": "the energy of 7 CH4(g) → cyclo[C(CH2CH2)CHCHCHCH]* + 10 H2(g), in eV", "methods_and_checks": ["Plane-wave PAW DFT. rev-vdW-DF2 made the structures and vibrations, from starts that learned potentials proposed, and r²SCAN+rVV10, optB88-vdW and RPBE are single points on those structures. optB88-vdW is close kin to rev-vdW-DF2, so their agreement shows little, and RPBE has no dispersion, so it binds large fragments too weakly. A star marks what is adsorbed. Each fragment is alone in its cell on a clean face, where a film that grows is crowded and rough. Energies are electronic, with no zero-point energy unless they say so. Against 9 binding energies of H, O and small molecules on Ru, Rh and Ir, derived from measurements, the mean absolute error was 0.33 eV (29% of the mean size) in rev-vdW-DF2, 0.49 (43%) in r²SCAN+rVV10, 0.33 (29%) in optB88-vdW and 0.29 (25%) in RPBE. In rev-vdW-DF2, all of them were too strong. RPBE's error is mostly that of NH₃ and two alkanes, which it binds too weakly or not at all. In rev-vdW-DF2, 7 differences between them of over 0.2 eV (0.61 on average) were 25% off, and 100% had the right sign. So rev-vdW-DF2 missed our pass mark (0.2 eV and 25%, with differences under 50% off and 85% right in sign). Trends between faces are barely tested. No measured case had a halogen, a precursor or a large ligand, or was on Mo or a compound."], "members": [{"member": "Ir(100)", "rev-vdW-DF2": 4.04, "r²SCAN+rVV10": 4.56, "optB88-vdW": 4.19, "RPBE": 6.81}, {"member": "Mo(110)", "rev-vdW-DF2": 4.65, "r²SCAN+rVV10": 5.34, "optB88-vdW": 4.82, "RPBE": 7.35}, {"member": "Ru(10-11)", "rev-vdW-DF2": 4.61, "r²SCAN+rVV10": 5.2, "optB88-vdW": 4.82, "RPBE": 7.51}, {"member": "RuAl(110)", "rev-vdW-DF2": 5.6, "r²SCAN+rVV10": 6.27, "optB88-vdW": 5.82, "RPBE": 8.2}], "agreement": {"margin": 0.05, "all methods but RPBE": {"on_each_member's_sign": {"agree": 4, "disagree": 0}, "on_each_pair's_order": {"agree": 5, "disagree": 0, "too_close_to_tell": 1}}, "all methods": {"on_each_member's_sign": {"agree": 4, "disagree": 0}, "on_each_pair's_order": {"agree": 5, "disagree": 1}}, "r²SCAN+rVV10 against rev-vdW-DF2": {"on_each_member's_sign": {"agree": 4, "disagree": 0}, "on_each_pair's_order": {"agree": 5, "disagree": 0, "too_close_to_tell": 1}, "mean_difference": 0.617, "mean_absolute_difference_as_percent_of_the_mean_size": 13.1, "mean_absolute_difference_in_changes_between_members_as_percent_of_their_mean_size": 12.5}, "optB88-vdW against rev-vdW-DF2": {"on_each_member's_sign": {"agree": 4, "disagree": 0}, "on_each_pair's_order": {"agree": 5, "disagree": 0, "too_close_to_tell": 1}, "mean_difference": 0.188, "mean_absolute_difference_as_percent_of_the_mean_size": 4.0, "mean_absolute_difference_in_changes_between_members_as_percent_of_their_mean_size": 5.3}, "RPBE against rev-vdW-DF2": {"on_each_member's_sign": {"agree": 4, "disagree": 0}, "on_each_pair's_order": {"agree": 5, "disagree": 0, "too_close_to_tell": 1}, "mean_difference": 2.74, "mean_absolute_difference_as_percent_of_the_mean_size": 58.0, "mean_absolute_difference_in_changes_between_members_as_percent_of_their_mean_size": 20.6}}}]}